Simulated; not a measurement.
{"film": "amorphous In–Ga oxide (In:Ga = 1:1)", "defect": "one added H", "method": "Plane-wave PAW DFT in VASP 6.6.1, with the potentials In_d, Ga_d_GW, Zn, O and H, at 450 eV, in a periodic amorphous cell of about 72 metal atoms, made self-consistent at the one k-point (¼, ¼, ¼). Each run begins with a rough one in PBEsol, which in a charged cell gives a BRMIX warning, as it starts from neutral atoms. Every run is a single point at a structure that r²SCAN relaxed in our DFT code, in a cell that a learned potential had quenched. A defect's structure is a minimum from a search about one site. It needn't be the lowest there, nor its charge the stable one. The cell has one defect for about 100 O, and a uniform background cancels any charge. Its O are matched to the perfect film's by the least movement, which also names any vacant site, and a distance from the defect is from the nearest of that site and its H. The O K edge is the absorption of X-rays by one O's 1s electron, in the dipole approximation, as the mean of three polarisations. The cell is made self-consistent, without spin, with a whole 1s electron or half of one taken from that O and from the cell, in the meta-GGA r²SCAN or LAK. With that density held, the empty levels are found at four special k-points. A line's energy is its level, plus the cost in total energy of the whole hole in the same functional, plus one constant for each method, which puts crystalline ZnO's highest peak at 537.6 eV, the median of seven published spectra, which span 1.1 eV. Lines are Gaussians, 1 eV wide at half height, and there are no vibrations or excitations of a second electron. Everything is for 528 to 548 eV. The edge is where the cross-section first reaches 0.25 Mb, the mean energy is weighted by it, and a peak is a maximum that stands out by 3% of the highest. An initial-state shift is the depth of r²SCAN's 1s level with no hole, less the mean in the perfect cell. For that, the levels of the half of the atoms that lie furthest from the defect are aligned with the perfect cell's. The O is the hydroxyl's, or at a vacancy the one within 4 Å whose level the vacancy changes most, up or down. It's compared with the O at the same site of the perfect film. A film's spectrum would be the mean over all its O. The initial-state shifts aren't corrected for the charged defect's periodic images or background. In, Ga and Zn count as bonded to O within 2.65, 2.35 and 2.5 Å, and to H within 2.45, 2.2 and 2.25, and H to O within 1.3.", "film's_making": "The film is modelled by 8 cubic, periodic and stoichiometric cells of 180 atoms, with no surface and no hydrogen of their own. A learned potential cooled each from a melt, at 10 K/ps from 1,900 to 700 K, at no pressure. r²SCAN relaxed the cells to zero pressure, though a cube keeps a shear stress of about 1 GPa, and aged them: it put a vacancy (neutral, and +2) or a proton at each O, or a hydride beside each metal atom, relaxed, undid that and relaxed again, and kept any form that was over 0.04 eV lower with no O–O or metal–metal bond. A wider search can still find lower ones. A sputtered or ALD film isn't made so, and its structure may differ.", "known_errors": "At three sites in r²SCAN with a whole hole, a 3×3×3 mesh in place of the four k-points changed the cross-section by 1% on average, and moved the edge and peaks by at most 0.1 eV, though a faint peak can come or go. No larger cell was tried, and no second code has repeated a spectrum.", "lab_check": "Six measured peaks of crystalline β-Ga₂O₃, In₂O₃ and Mg(OH)₂ were compared with our nearest ones. On the scale that we had fixed beforehand, from the highest peaks of ZnO and MgO, r²SCAN's with a whole hole were 1.0 eV off on average, or 30% of the peaks' spacing, which misses our bar of 15%. That matched different peaks of MgO, so after seeing the spectra we set the scale here on ZnO alone. On it the miss is 0.5 eV (15%) with a whole hole in either functional, which is no fresh test. Half a hole does as well on the oxides, but gives no separate first peak in the hydroxide. The heights weren't checked, and we found no measured spectrum of a film like these or of a defect.", "series": "O K edges: added H atoms in amorphous In–Ga oxide (In:Ga = 1:1)", "cell": {"name": "cell 3, site 149", "atoms_with_no_defect": "In36 Ga36 O108", "side_Å": 13.2, "film's_density_g/cm³": 6.02}, "charge": "+1", "hydrogen_is": "a hydroxyl", "atoms_within_4_Å_of_the_defect_or_described_below,_by_their_numbers_in_this_cell,_xyz_in_Å": "H 180: 0.00 0.00 0.00; O 107: -0.52 -0.88 0.20; O 128: 0.86 1.16 -0.22; Ga 48: -0.25 -1.25 2.00; O 90: 0.27 -0.41 -2.62; In 29: -0.69 -2.01 -1.60; Ga 57: 1.80 0.81 -1.94; In 2: -0.35 2.83 0.29; O 158: 0.47 0.05 3.06; In 19: 2.50 -1.81 0.29; O 122: 2.96 -0.39 -1.09; O 149: 1.24 -2.38 1.83; O 88: -1.65 2.46 -1.35; In 7: 2.57 1.84 0.91; O 179: -2.02 1.11 2.37; O 143: 1.10 -3.11 -0.71; O 127: 0.82 2.66 2.14; O 103: 3.07 -0.11 1.68; In 14: -0.97 1.31 -3.13; O 176: -3.68 0.00 0.01; O 106: -1.75 -2.07 2.60; O 73: 1.01 2.23 -2.87; O 84: -2.78 -2.28 -1.46; O 119: 2.98 2.41 -1.11", "about_this_form": ["The film doesn't go back once this defect is undone, so its changes include a lasting rearrangement."], "O": "atom 107", "is": "a hydroxyl's O", "neighbours_(and_how_many_O_each_metal_has)": "Ga at 1.86 Å (4 O), In at 2.14 Å (5 O); H at 1.038 Å", "from_the_defect_Å": 1.04, "in_the_perfect_film": "Ga at 1.84 Å (4 O), In at 2.15 Å (5 O), In at 2.18 Å (6 O)", "moved_from_there_Å": 0.18, "initial-state_shift_in_r²SCAN_eV": 0.54, "of_which_the_change_from_the_perfect_film_eV": 0.83, "absorption_in_the_perfect_film": {"cross-section_in_Mb_at_every_0.5_eV_from_528_eV": {"r²SCAN, whole hole": "0.00 0.00 0.00 0.00 0.01 0.04 0.12 0.28 0.55 0.87 0.94 0.78 0.72 0.65 0.62 0.67 0.76 0.76 0.73 0.70 0.60 0.49 0.46 0.45 0.46 0.52 0.66 0.77 0.74 0.62 0.49 0.40 0.37 0.34 0.31 0.29 0.30 0.30 0.29 0.29 0.30", "r²SCAN, half a hole": "0.00 0.00 0.00 0.01 0.03 0.08 0.18 0.32 0.51 0.80 0.88 0.75 0.73 0.72 0.74 0.80 0.86 0.88 0.92 0.87 0.73 0.62 0.58 0.56 0.54 0.59 0.77 0.93 0.92 0.76 0.60 0.53 0.48 0.43 0.39 0.38 0.37 0.35 0.33 0.33 0.35", "LAK, whole hole": "0.00 0.00 0.00 0.00 0.01 0.04 0.13 0.29 0.54 0.86 0.92 0.76 0.69 0.62 0.60 0.69 0.76 0.74 0.71 0.67 0.56 0.47 0.45 0.44 0.44 0.51 0.63 0.73 0.71 0.62 0.50 0.40 0.35 0.33 0.31 0.29 0.29 0.29 0.29 0.29 0.30"}, "peaks_in_eV_(and_Mb)": {"r²SCAN, whole hole": "532.8 (0.96), 536.2 (0.77), 541.6 (0.78)", "r²SCAN, half a hole": "532.8 (0.89), 537.0 (0.92), 541.7 (0.95)", "LAK, whole hole": "532.8 (0.94), 536.0 (0.76), 541.6 (0.74)"}, "edge_eV": {"r²SCAN, whole hole": 531.42, "r²SCAN, half a hole": 531.27, "LAK, whole hole": 531.4}, "mean_energy_eV": {"r²SCAN, whole hole": 538.41, "r²SCAN, half a hole": 538.68, "LAK, whole hole": 538.4}}, "absorption_with_the_defect": {"cross-section_in_Mb_at_every_0.5_eV_from_528_eV": {"r²SCAN, whole hole": "0.00 0.00 0.00 0.00 0.00 0.00 0.00 0.01 0.06 0.15 0.27 0.34 0.47 0.63 0.64 0.58 0.59 0.64 0.75 0.86 0.82 0.78 0.79 0.96 1.31 1.51 1.32 0.90 0.63 0.55 0.52 0.55 0.56 0.46 0.35 0.29 0.28 0.29 0.30 0.30 0.30", "r²SCAN, half a hole": "0.00 0.00 0.00 0.00 0.00 0.00 0.01 0.04 0.10 0.20 0.27 0.33 0.39 0.43 0.47 0.56 0.64 0.68 0.74 0.78 0.81 0.83 0.77 0.69 0.66 0.78 1.13 1.44 1.49 1.35 1.08 0.89 0.80 0.64 0.50 0.43 0.39 0.38 0.38 0.37 0.38", "LAK, whole hole": "0.00 0.00 0.00 0.00 0.00 0.00 0.00 0.01 0.06 0.14 0.25 0.32 0.45 0.62 0.63 0.57 0.59 0.65 0.75 0.85 0.81 0.77 0.78 0.94 1.29 1.46 1.28 0.88 0.62 0.54 0.51 0.53 0.55 0.47 0.36 0.29 0.28 0.29 0.30 0.30 0.30"}, "peaks_in_eV_(and_Mb)": {"r²SCAN, whole hole": "534.7 (0.65), 537.6 (0.86), 540.5 (1.51), 543.8 (0.57)", "r²SCAN, half a hole": "538.3 (0.83), 541.8 (1.50)", "LAK, whole hole": "534.7 (0.64), 537.6 (0.85), 540.5 (1.46), 543.9 (0.56)"}, "edge_eV": {"r²SCAN, whole hole": 532.92, "r²SCAN, half a hole": 532.8, "LAK, whole hole": 533.02}, "mean_energy_eV": {"r²SCAN, whole hole": 539.77, "r²SCAN, half a hole": 540.45, "LAK, whole hole": 539.79}}, "change_from_the_perfect_film_eV": {"edge": {"r²SCAN, whole hole": 1.5, "r²SCAN, half a hole": 1.53, "LAK, whole hole": 1.62}, "mean energy": {"r²SCAN, whole hole": 1.36, "r²SCAN, half a hole": 1.77, "LAK, whole hole": 1.39}}, "run_times": ["r²SCAN ground state, with core levels and field gradients, in VASP, 2 runs (180 to 181 atoms): 501 to 611 s each on 16 vCPUs (Intel Xeon).", "r²SCAN single point with a core hole, and its absorption at that density, in VASP, 2 runs (180 to 181 atoms): 2,102 to 2,458 s each on 16 vCPUs (AMD EPYC, Intel Xeon).", "r²SCAN single point with half a core hole, and its absorption at that density, in VASP, 2 runs (180 to 181 atoms): 3,506 to 3,540 s each on 16 vCPUs (AMD EPYC).", "LAK single point with a core hole, and its absorption at that density, in VASP, 2 runs (180 to 181 atoms): 2,734 to 3,765 s each on 16 vCPUs (AMD EPYC, Intel Xeon).", "LAK ground state, with core levels and field gradients, in VASP, 2 runs (180 to 181 atoms): 552 to 693 s each on 16 vCPUs (AMD EPYC, Intel Xeon)."]}